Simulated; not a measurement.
{"formula": "CaZrFe2Si2C", "space_group": "Cm", "property": "relaxed structure and formation energy", "method": {"name": "r²SCAN", "program": "dft", "known_error": "On magnetic metals in our tests, it missed measured formation enthalpies by 0.08 eV per atom and volumes by 2% on average. Its competing phases and elements may have used any of our builds. Put on one zero, their energies agreed within 0.13 meV per atom in nine of ten, but about one magnetic run in fifty ended in another state."}, "notes": ["A learned potential took the relaxation's first steps, and DFT finished it. No distortion of lower symmetry was looked for, except any that an order of spins or orbitals brings, so the crystal may be unstable against one.", "The hull is built from a list of measured and predicted phases of these elements, in the same method. Most of those were relaxed by a learned potential and then loosely by DFT, which in a few left the potential's cell as it was.", "In our tests the cohesive energies of 22 transition metals missed by 0.4 eV per atom on average, and a compound carries its elements' errors in proportion.", "The states at the Fermi level are averaged over about 0.1 eV.", "A label such as Fe1 counts that element's sites, in the structure's order.", "Our list of phases has no other structure of this formula, so none was compared.", "r²SCAN puts the magnetic metals Cr, Fe and Co too low in energy beside many of their compounds, so one that has been made can seem unstable, most of all where that element is among its competing phases. In our tests, the formation energies of CoSb, Co₂P, Zr₂Co, HfCo₂, FeGe, FeSi and Cr₃Si lay about 0.1 to 0.2 eV per atom above measured ones, but those of Pt's alloys with Cr or Fe (CrPt₃, FePt, FePt₃ and Fe₃Pt) lay about as far below.", "r²SCAN can give a metal moments that are too large, or that the real one lacks, and can choose the wrong order."], "caution": "Some of these results are doubtful; see the notes after them.", "structure": {"cell": {"a": 10.487, "b": 3.84, "c": 6.652, "beta": 129.39}, "sites": [["Ca", "2a", 0, 0, 0], ["Zr", "2a", 0.1223, 0, 0.5846], ["Fe", "2a", 0.3627, 0, 0.1974], ["Fe", "2a", 0.7698, 0, 0.3972], ["Si", "2a", 0.41, 0, 0.5872], ["Si", "2a", 0.7168, 0, -0.0062], ["C", "2a", 0.5745, 0, 0.3275]], "relaxed_in": "r²SCAN", "before_relaxation": {"source": "a calculated one from the Open Quantum Materials Database", "space_group": "Cm", "cell": {"a": 10.387, "b": 3.856, "c": 6.581, "beta": 129.05}, "sites": [["Ca", "2a", 0, 0, 0], ["Zr", "2a", 0.1222, 0, 0.5876], ["Fe", "2a", 0.3586, 0, 0.196], ["Fe", "2a", 0.7668, 0, 0.3965], ["Si", "2a", 0.4052, 0, 0.5826], ["Si", "2a", 0.7209, 0, 0.0003], ["C", "2a", 0.5679, 0, 0.3181]]}}, "values": {"formation_energy_eV_per_atom": -0.434, "energy_above_hull_meV_per_atom": 128, "cohesive_energy_eV_per_atom": 5.3, "band_gap_eV": 0.0, "states_at_fermi_level_per_eV_per_atom": 0.37, "unenhanced_sommerfeld_coefficient_mJ_per_K2_per_mol_of_atoms": 0.86, "density_g_per_cm3": 4.99, "volume_Å3_per_atom": 14.79, "magnetic_order": "antiferromagnetic", "kind_of_order_is_decided_in_this_method": true, "net_moment_μB_per_formula_unit": 0.0, "dimensions_of_bonding": 3, "is_polar": true, "nearest_neighbours_Å": {"Fe–C": 1.79, "Fe–Si": 2.26, "Zr–C": 2.4, "Ca–C": 2.62}, "neighbours": {"Ca": "2 C at 2.62 Å (94° apart), 5 Si (1 at 2.94, 2 at 2.97 and 2 at 3.00 Å), 6 Fe (2 at 3.03, 1 at 3.10 and 3 at 3.14 Å) and 4 Zr (1 at 3.23, 2 at 3.62 and 1 at 3.71 Å) [1 more Si at 3.53 Å]", "Zr": "2 C at 2.40 Å (106° apart), 5 Si (2 at 2.94, 2 at 2.95 and 1 at 3.01 Å), 6 Fe at 2.97 to 3.17 Å and 4 Ca (1 at 3.23, 2 at 3.62 and 1 at 3.71 Å) [1 more Si at 3.51 Å]", "Fe1 and Fe2": "1 C at 1.79 to 1.80 Å, 3 Si at 2.26 to 2.37 Å, 2 Fe at 2.84 Å, 3 Zr at 2.97 to 3.17 Å and 3 Ca at 3.03 to 3.14 Å", "Si1": "3 Fe (2 at 2.26 and 1 at 2.31 Å), 1 Si at 2.57 Å, 3 Zr (2 at 2.95 and 1 at 3.01 Å) and 2 Ca at 2.97 Å [1 more Ca at 3.53 Å]", "Si2": "3 Fe (2 at 2.29 and 1 at 2.37 Å), 1 Si at 2.57 Å, 2 Zr at 2.94 Å and 3 Ca (1 at 2.94 and 2 at 3.00 Å)", "C": "2 Fe at 1.79 and 1.80 Å (170° apart), 2 Zr at 2.40 Å and 2 Ca at 2.62 Å [CFe₂Zr₂Ca₂ octahedron, uneven bonds, angles 80 to 106°]"}, "shortest_distances_of_other_pairs_Å": {"Ca–Ca": 3.84, "Zr–Zr": 3.84}, "lowest_mixture_of_other_formulas": [{"formula": "ZrC", "space_group": "Fm-3m", "share_of_atoms": 0.286, "formation_energy_eV_per_atom": -1.003, "structure_is_from": "the Materials Project"}, {"formula": "CaSi", "space_group": "Cmcm", "share_of_atoms": 0.286, "formation_energy_eV_per_atom": -0.609, "structure_is_from": "the Materials Project"}, {"formula": "Fe3Si", "space_group": "Pm-3n", "share_of_atoms": 0.286, "formation_energy_eV_per_atom": -0.217, "structure_is_from": "our own calculations"}, {"formula": "FeSi", "space_group": "P2_13", "share_of_atoms": 0.143, "formation_energy_eV_per_atom": -0.276, "structure_is_from": "the Materials Project"}], "energy_above_that_mixture_meV_per_atom": 128}, "notes_on_the_results": {"notes": ["The formation energy is relative to fcc Ca, ω-Zr (lower in r²SCAN than its usual form), ferromagnetic bcc Fe, diamond Si and graphite.", "The Fe₃Si in the mixture lies 15 meV per atom below a measured form, which is in space group Fm-3m (COD 9015475).", "In its magnetic order, a distortion shifts atoms by up to 0.01 Å, which is averaged out in the structure that is given."]}, "run_times": {"relaxation_and_ground_state": ["The learned potential PET-OMat, first guess at the structure, which DFT may not use (7 atoms): 10 s on 4 vCPUs (AMD EPYC).", "r²SCAN single point, 6 runs (7 atoms, spin-polarised): from 77 s (96 k-points) to 4.3 min (360 k-points, light settings) on 4 vCPUs (AMD EPYC), summing to 18 min.", "r²SCAN relaxation, 7 runs: from 11 s (7 atoms, 360 k-points, 6 steps) to 1.8 min (14 atoms, 192 k-points, spin-polarised, 8 steps) on 16 vCPUs, summing to 5.8 min.", "r²SCAN single point, 6 runs (7 atoms): from 12 s (384 k-points, light settings) to 32 s (360 k-points, spin-polarised, light settings) on 4 vCPUs (AMD EPYC), summing to 2.1 min.", "r²SCAN single point, 26 runs: from 10 s (14 atoms, 180 k-points, light settings) to 2.3 min (28 atoms, 288 k-points, spin-polarised) on 16 vCPUs, summing to 15 min.", "r²SCAN single point with band energies (14 atoms, 576 k-points, bands at 594 k-points, spin-polarised): 2.6 min on 16 vCPUs (AMD EPYC).", "Together these used 7.6 vCPU-hours."]}}